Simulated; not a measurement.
{"material": "amorphous SiO₂/largely crystalline HfO₂ with an oxide layer of 75% W and 25% Sr", "family": "dipole layers between amorphous silica and largely crystalline hafnia", "design": {"dopant": "W", "codopant": "Sr", "share": 25}, "added_cations_1e14_per_cm2": {"Sr": 1.81, "W": 5.44}, "method": "Learned potentials made this structure. NEP89 quenched the two films, and PET-MAD relaxed them, and then, with every mass set to 25 u, melted the middle of the stack at 5000 K, held it at 3200 K for 4.5 ps, cooled it to 1400 K in 9 ps and then to 100 K, and relaxed it. r²SCAN at 500 eV (PAW, Γ point, dipole correction) then relaxed it for up to 12 steps, towards 0.12 eV/Å. Atoms tagged 0 stayed where the potentials put them, and those tagged 2 moved as one body. The undoped stacks' and crystalline oxides' values were calculated beforehand in the DFT code, with the same PAW files. A threshold shift is the vacuum step of a blank, which is the same stack with a layer of HfO₂, less this stack's.", "check_against_measurements": "This method missed its check: for six elements, differences between mean shifts were 0.32 V off, where 0.25 was allowed and predicting no change gives 0.44. That supports a large change's direction, and not its size. The other quantities are unchecked. Measured with Sr alone, in other stacks: the most negative of five caps of unknown dose (Kirsch et al., Applied Physics Letters, 2008), whose shifts were 0.25 to 0.6 V in size (Sivasubramani et al., VLSI Symposium 2007). No measured shift was compared for W.", "limits": "There is no silicon channel, gate metal or fixed charge, and the layer was put at the interface by hand. The potentials have no explicit long-range electrostatics. PET-MAD's energies favour large dipoles more than r²SCAN's do, so it probably exaggerates differences between layers. The slab's free faces can set its gap. The melt's height is fixed by an assumed volume for each oxide, which the added thickness mostly repeats.", "note": "This is one small glass. Its step scatters from glass to glass by 0.6 to 1.2 V, depending on the layer, so only the mean of many is a prediction. A state's shares are as the DFT code divides it among the atoms, and another division would give other shares.", "zero_of_the_shifts": "The blank only adds HfO₂ to HfO₂, which should shift nothing, yet its vacuum step lies 0.26 ± 0.05 V from that of the stack with no layer, for an unknown cause. So the zero of these shifts is unsure by about that much, and those from the blank were mostly more negative than the measured ones.", "threshold_shift_of_all_cells_V": {"mean": -0.501, "standard_error": 0.077, "cells": 128, "mean_from_the_stack_with_no_layer": -0.236}, "r2SCAN": {"vacuum_step_hafnia_less_silica_eV": -0.954, "slab_gap_eV": 1.737, "highest_filled_state_shares": {"Si": 0.04, "O": 0.95, "Hf": 0.0, "W": 0.0, "Sr": 0.0}, "lowest_empty_state_shares": {"Si": 0.02, "O": 0.38, "Hf": 0.0, "W": 0.59, "Sr": 0.0}, "threshold_shift_V": -0.312, "largest_force_left_eV_per_angstrom": 0.087, "dopants": {"Sr": {"effective_coordination_number": 6.27, "oxygen_bond_angstrom": 2.58, "share_of_its_oxygens_on_Si": 0.31, "share_of_its_oxygens_on_Hf": 0.23}, "W": {"effective_coordination_number": 4.3, "oxygen_bond_angstrom": 1.829, "share_of_its_oxygens_on_Si": 0.17, "share_of_its_oxygens_on_Hf": 0.42}}, "Si_O_Si_bridges": 45, "oxygens_on_one_Si": 6, "O_O_bonds": 0}, "structure_from_the_learned_potentials": {"cell_angstrom": [10.5, 10.5, 30.0], "elements": "Si O Si O O O O O O Si O O Si O O O Si O O O Si O O O Si O O O O O Si O Si Si Si Si Si Si O O O O O Si Si O O O Si O O Si O Si Si O O Si O Si O O O O Si O O O O O Si O O O O Hf O O O O Hf O O Hf O Hf Hf O O O O O Hf O Hf O Hf O Hf Hf Hf O Hf O Hf O Hf O Hf O O Hf O O Hf O Hf O O O O O O Hf Hf Hf Hf O O O O Hf O O O O O O O O O Hf O O O O O O W O W O W O W O O W O O Sr O Sr O O O W O O O O O", "tags": "1101011001111011100000001111101011110001110010010010100110011011100100011222211212221212111121121112121222112221121122111211122112222222111122121111111111111111111111111111", "positions_angstrom": [[8.466, 5.404, 13.823], [6.387, 8.712, 14.883], [9.562, 9.841, 6.355], [0.534, 9.346, 11.967], [8.583, 8.67, 5.747], [10.336, 6.77, 11.585], [0.057, 3.94, 11.426], [3.155, 3.699, 7.911], [9.185, 4.072, 5.651], [3.6, 5.156, 11.331], [3.737, 1.043, 8.621], [3.132, 10.269, 12.125], [7.712, 8.571, 9.546], [2.905, 9.26, 7.643], [2.094, 5.644, 12.109], [6.989, 5.058, 10.087], [3.126, 10.076, 8.991], [1.441, 1.63, 7.346], [7.373, 2.01, 5.83], [2.531, 6.176, 7.36], [7.741, 3.559, 6.282], [5.068, 5.57, 7.64], [2.299, 7.861, 5.42], [6.284, 1.317, 8.102], [0.397, 2.453, 10.849], [1.367, 2.822, 9.623], [9.244, 8.474, 10.12], [4.964, 6.163, 11.674], [5.325, 3.264, 9.251], [8.574, 0.166, 7.372], [5.116, 1.656, 9.189], [7.752, 3.458, 7.937], [4.554, 10.184, 11.333], [6.924, 3.621, 9.355], [6.558, 6.148, 11.233], [8.136, 0.995, 10.583], [7.122, 0.737, 6.845], [2.515, 6.272, 5.743], [0.587, 4.054, 7.366], [1.78, 10.259, 9.874], [9.688, 1.447, 10.362], [3.357, 5.499, 9.767], [2.121, 0.061, 5.442], [1.067, 1.28, 5.777], [9.837, 8.3, 11.63], [4.037, 5.784, 5.266], [10.129, 0.573, 5.443], [1.186, 1.466, 11.874], [3.575, 5.255, 8.195], [0.416, 9.106, 6.867], [7.771, 4.237, 14.718], [7.108, 8.424, 6.446], [7.533, 5.852, 12.527], [5.492, 5.781, 6.08], [1.964, 9.177, 6.317], [7.496, 10.195, 9.768], [5.181, 1.056, 10.724], [1.657, 3.068, 8.082], [7.347, 8.009, 8.006], [0.46, 5.37, 12.144], [6.855, 7.623, 10.57], [6.373, 9.893, 6.287], [4.218, 9.316, 9.976], [3.927, 3.876, 12.15], [1.63, 10.451, 11.492], [0.985, 2.749, 5.068], [1.237, 5.369, 5.195], [7.448, 2.434, 10.331], [6.233, 7.219, 5.814], [6.572, 4.59, 5.754], [0.334, 4.105, 5.765], [8.66, 8.634, 12.829], [9.334, 9.277, 18.988], [2.388, 8.181, 23.111], [0.625, 3.247, 24.926], [4.137, 7.067, 23.398], [5.883, 5.66, 22.912], [0.579, 1.531, 21.297], [5.974, 9.237, 18.819], [7.642, 0.44, 24.863], [5.948, 0.185, 20.729], [4.133, 3.251, 24.925], [0.632, 0.438, 24.869], [4.131, 1.816, 23.4], [9.888, 1.134, 19.139], [0.637, 7.064, 23.405], [9.395, 5.304, 20.802], [7.629, 3.25, 24.922], [7.734, 1.562, 21.079], [5.781, 4.013, 19.258], [4.298, 9.5, 20.86], [5.256, 0.144, 16.444], [9.38, 4.4, 24.5], [7.735, 9.653, 16.964], [5.82, 5.371, 20.833], [2.376, 0.404, 22.915], [9.412, 0.116, 20.845], [0.813, 5.198, 16.773], [7.502, 2.947, 19.401], [2.379, 4.399, 24.5], [2.426, 0.07, 20.816], [5.881, 2.932, 23.105], [0.631, 8.041, 19.518], [4.13, 5.691, 24.866], [0.627, 1.814, 23.398], [4.144, 8.499, 24.926], [7.619, 7.864, 19.501], [0.718, 6.801, 21.197], [5.882, 4.401, 24.494], [7.637, 8.5, 24.924], [5.888, 8.184, 23.103], [4.14, 8.048, 19.427], [9.41, 3.731, 19.406], [9.38, 5.66, 22.919], [2.388, 5.427, 20.76], [7.354, 0.551, 14.539], [9.39, 9.652, 24.496], [9.391, 8.182, 23.111], [0.701, 4.276, 21.044], [4.207, 1.497, 21.297], [2.37, 6.709, 19.052], [0.642, 8.497, 24.932], [5.838, 6.792, 19.442], [4.134, 2.756, 19.625], [0.725, 2.766, 19.595], [7.633, 1.816, 23.394], [5.89, 9.649, 24.495], [7.639, 6.8, 21.259], [7.979, 1.738, 17.61], [5.885, 0.407, 22.912], [7.628, 5.692, 24.872], [7.637, 7.067, 23.399], [4.134, 0.44, 24.868], [2.378, 2.928, 23.114], [9.386, 0.407, 22.908], [2.374, 5.656, 22.916], [0.57, 9.485, 21.0], [5.836, 1.526, 19.273], [4.0, 6.831, 21.187], [7.647, 4.387, 17.452], [0.631, 5.689, 24.877], [2.389, 9.649, 24.5], [0.772, 7.937, 17.453], [9.379, 2.934, 23.106], [7.896, 0.492, 12.11], [8.365, 6.562, 15.007], [9.37, 6.731, 19.352], [5.638, 5.339, 15.761], [1.863, 6.606, 16.868], [2.248, 7.044, 15.22], [7.269, 5.673, 16.295], [2.442, 1.482, 19.47], [9.058, 0.243, 17.623], [7.146, 7.206, 17.306], [2.467, 3.622, 16.934], [2.412, 4.014, 19.184], [3.962, 2.711, 17.442], [5.885, 9.066, 16.732], [2.565, 3.444, 15.201], [7.58, 4.301, 20.989], [6.293, 2.448, 16.017], [7.628, 9.468, 20.851], [3.735, 5.328, 14.215], [10.06, 5.215, 13.509], [4.076, 4.248, 21.088], [1.039, 2.677, 17.489], [7.234, 9.756, 13.401], [4.409, 8.098, 17.204], [2.386, 9.172, 19.321], [3.333, 5.356, 17.034], [10.204, 0.3, 16.382], [5.644, 9.622, 12.429]]}, "structure_after_r2SCAN": {"cell_angstrom": [10.5, 10.5, 30.0], "elements": "Si O Si O O O O O O Si O O Si O O O Si O O O Si O O O Si O O O O O Si O Si Si Si Si Si Si O O O O O Si Si O O O Si O O Si O Si Si O O Si O Si O O O O Si O O O O O Si O O O O Hf O O O O Hf O O Hf O Hf Hf O O O O O Hf O Hf O Hf O Hf Hf Hf O Hf O Hf O Hf O Hf O O Hf O O Hf O Hf O O O O O O Hf Hf Hf Hf O O O O Hf O O O O O O O O O Hf O O O O O O W O W O W O W O O W O O Sr O Sr O O O W O O O O O", "tags": "1101011001111011100000001111101011110001110010010010100110011011100100011222211212221212111121121112121222112221121122111211122112222222111122121111111111111111111111111111", "positions_angstrom": [[8.652, 5.318, 13.693], [6.587, 8.563, 14.708], [9.562, 9.841, 6.355], [0.64, 9.243, 11.914], [8.583, 8.67, 5.747], [10.483, 6.685, 11.454], [0.102, 3.883, 11.337], [3.155, 3.699, 7.911], [9.185, 4.072, 5.651], [3.708, 5.074, 11.278], [3.758, 1.039, 8.613], [3.199, 10.23, 12.115], [7.763, 8.539, 9.528], [2.905, 9.26, 7.643], [2.224, 5.512, 12.054], [7.052, 5.041, 10.04], [3.172, 10.067, 8.984], [1.441, 1.63, 7.346], [7.373, 2.01, 5.83], [2.531, 6.176, 7.36], [7.741, 3.559, 6.282], [5.068, 5.57, 7.64], [2.299, 7.861, 5.42], [6.284, 1.317, 8.102], [0.447, 2.384, 10.804], [1.459, 2.772, 9.622], [9.315, 8.41, 10.043], [5.066, 6.09, 11.67], [5.349, 3.259, 9.265], [8.574, 0.166, 7.372], [5.126, 1.654, 9.195], [7.752, 3.458, 7.937], [4.62, 10.158, 11.319], [6.95, 3.59, 9.356], [6.65, 6.108, 11.202], [8.204, 0.957, 10.516], [7.122, 0.737, 6.845], [2.515, 6.272, 5.743], [0.587, 4.054, 7.366], [1.833, 10.242, 9.867], [9.748, 1.413, 10.245], [3.414, 5.522, 9.756], [2.121, 0.061, 5.442], [1.067, 1.28, 5.777], [9.952, 8.205, 11.535], [4.037, 5.784, 5.266], [10.129, 0.573, 5.443], [1.193, 1.397, 11.858], [3.575, 5.255, 8.195], [0.416, 9.106, 6.867], [7.973, 4.138, 14.564], [7.108, 8.424, 6.446], [7.681, 5.788, 12.441], [5.492, 5.781, 6.08], [1.964, 9.177, 6.317], [7.548, 10.158, 9.715], [5.218, 1.044, 10.72], [1.657, 3.068, 8.082], [7.347, 8.009, 8.006], [0.596, 5.289, 12.041], [6.92, 7.598, 10.569], [6.373, 9.893, 6.287], [4.281, 9.308, 9.948], [4.095, 3.756, 12.0], [1.695, 10.397, 11.485], [0.985, 2.749, 5.068], [1.237, 5.369, 5.195], [7.495, 2.399, 10.314], [6.233, 7.219, 5.814], [6.572, 4.59, 5.754], [0.334, 4.105, 5.765], [8.778, 8.514, 12.712], [9.634, 9.136, 18.719], [2.729, 8.0, 22.846], [0.966, 3.067, 24.661], [4.478, 6.886, 23.132], [6.223, 5.48, 22.647], [0.917, 1.355, 21.024], [6.268, 9.1, 18.607], [7.982, 0.26, 24.598], [6.263, 0.023, 20.476], [4.474, 3.071, 24.659], [0.972, 0.258, 24.604], [4.471, 1.636, 23.134], [10.202, 0.979, 18.874], [0.978, 6.884, 23.139], [9.73, 5.138, 20.543], [7.969, 3.07, 24.657], [8.065, 1.399, 20.818], [6.105, 3.848, 19.0], [4.617, 9.332, 20.625], [5.472, 0.006, 16.277], [9.72, 4.219, 24.234], [7.996, 9.56, 16.721], [6.142, 5.193, 20.573], [2.716, 0.223, 22.649], [9.729, -0.046, 20.584], [1.091, 5.014, 16.558], [7.834, 2.791, 19.152], [2.72, 4.218, 24.234], [2.744, -0.088, 20.558], [6.221, 2.751, 22.839], [0.946, 7.886, 19.276], [4.47, 5.51, 24.6], [0.968, 1.633, 23.132], [4.484, 8.319, 24.661], [7.952, 7.712, 19.277], [1.043, 6.622, 20.933], [6.223, 4.22, 24.228], [7.977, 8.319, 24.659], [6.228, 8.003, 22.837], [4.446, 7.877, 19.211], [9.745, 3.575, 19.157], [9.721, 5.479, 22.653], [2.707, 5.244, 20.497], [7.581, 0.42, 14.445], [9.731, 9.472, 24.23], [9.731, 8.001, 22.845], [1.036, 4.095, 20.792], [4.541, 1.33, 21.023], [2.67, 6.546, 18.787], [0.982, 8.316, 24.666], [6.16, 6.649, 19.226], [4.459, 2.588, 19.351], [1.046, 2.594, 19.33], [7.973, 1.635, 23.128], [6.23, 9.468, 24.229], [7.985, 6.621, 21.002], [8.326, 1.635, 17.332], [6.225, 0.227, 22.647], [7.969, 5.512, 24.606], [7.977, 6.886, 23.133], [4.474, 0.26, 24.602], [2.719, 2.747, 22.849], [9.726, 0.226, 22.642], [2.714, 5.475, 22.651], [0.875, 9.314, 20.745], [6.17, 1.362, 19.008], [4.31, 6.649, 20.927], [7.987, 4.293, 17.285], [0.972, 5.508, 24.611], [2.729, 9.469, 24.234], [1.049, 7.774, 17.214], [9.72, 2.754, 22.84], [8.029, 0.433, 12.032], [8.607, 6.477, 14.864], [9.69, 6.579, 19.099], [5.918, 5.274, 15.66], [2.131, 6.438, 16.644], [2.484, 6.902, 14.997], [7.555, 5.587, 16.167], [2.774, 1.318, 19.208], [9.36, 0.109, 17.35], [7.456, 7.136, 17.148], [2.75, 3.462, 16.68], [2.727, 3.853, 18.903], [4.266, 2.57, 17.175], [6.138, 8.952, 16.581], [2.847, 3.289, 14.95], [7.909, 4.137, 20.726], [6.55, 2.338, 15.784], [7.95, 9.308, 20.614], [4.062, 5.252, 14.102], [10.246, 5.147, 13.421], [4.393, 4.069, 20.819], [1.349, 2.479, 17.232], [7.376, 9.652, 13.295], [4.682, 7.944, 17.007], [2.701, 9.01, 19.083], [3.614, 5.205, 16.753], [10.485, 0.137, 16.089], [5.74, 9.591, 12.373]]}, "run_times": ["melt and quench of 2 cells with the learned potential PET-MAD, 64 runs (172 atoms): 2,326 to 5,954 s each on 4 vCPUs (AMD EPYC, Intel Xeon).", "r²SCAN relaxation, 128 runs (172 atoms): 147 to 1,812 s each on 16 vCPUs (AMD EPYC, Intel Xeon).", "HSE06 single point, 4 runs (172 atoms): 486 to 867 s each on 16 vCPUs (AMD EPYC, Intel Xeon)."]}